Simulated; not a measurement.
{"material": "amorphous SiO₂/largely crystalline HfO₂ with an oxide layer of 75% Ca and 25% Na", "family": "dipole layers between amorphous silica and largely crystalline hafnia", "design": {"dopant": "Ca", "codopant": "Na", "share": 25}, "added_cations_1e14_per_cm2": {"Ca": 5.44, "Na": 1.81}, "method": "Learned potentials made this structure. NEP89 quenched the two films, and PET-MAD relaxed them, and then, with every mass set to 25 u, melted the middle of the stack at 5000 K, held it at 3200 K for 4.5 ps, cooled it to 1400 K in 9 ps and then to 100 K, and relaxed it. r²SCAN at 500 eV (PAW, Γ point, dipole correction) then relaxed it for up to 12 steps, towards 0.12 eV/Å. Atoms tagged 0 stayed where the potentials put them, and those tagged 2 moved as one body. The undoped stacks' and crystalline oxides' values were calculated beforehand in the DFT code, with the same PAW files. A threshold shift is the vacuum step of a blank, which is the same stack with a layer of HfO₂, less this stack's.", "check_against_measurements": "This method missed its check: for six elements, differences between mean shifts were 0.32 V off, where 0.25 was allowed and predicting no change gives 0.44. That supports a large change's direction, and not its size. The other quantities are unchecked. No measured shift was compared for Ca. No measured shift was compared for Na.", "limits": "There is no silicon channel, gate metal or fixed charge, and the layer was put at the interface by hand. The potentials have no explicit long-range electrostatics. PET-MAD's energies favour large dipoles more than r²SCAN's do, so it probably exaggerates differences between layers. The slab's free faces can set its gap. The melt's height is fixed by an assumed volume for each oxide, which the added thickness mostly repeats.", "note": "This is one small glass. Its step scatters from glass to glass by 0.6 to 1.2 V, depending on the layer, so only the mean of many is a prediction. A state's shares are as the DFT code divides it among the atoms, and another division would give other shares.", "zero_of_the_shifts": "The blank only adds HfO₂ to HfO₂, which should shift nothing, yet its vacuum step lies 0.26 ± 0.05 V from that of the stack with no layer, for an unknown cause. So the zero of these shifts is unsure by about that much, and those from the blank were mostly more negative than the measured ones.", "threshold_shift_of_all_cells_V": {"mean": -1.138, "standard_error": 0.086, "cells": 128, "mean_from_the_stack_with_no_layer": -0.874}, "r2SCAN": {"vacuum_step_hafnia_less_silica_eV": -0.293, "slab_gap_eV": 4.334, "highest_filled_state_shares": {"O": 0.95, "Si": 0.0, "Hf": 0.04, "Na": 0.0, "Ca": 0.0}, "lowest_empty_state_shares": {"O": 0.56, "Si": 0.04, "Hf": 0.22, "Na": 0.04, "Ca": 0.15}, "threshold_shift_V": -1.278, "largest_force_left_eV_per_angstrom": 0.086, "dopants": {"Ca": {"effective_coordination_number": 4.6, "oxygen_bond_angstrom": 2.315, "share_of_its_oxygens_on_Si": 0.58, "share_of_its_oxygens_on_Hf": 0.5}, "Na": {"effective_coordination_number": 3.97, "oxygen_bond_angstrom": 2.407, "share_of_its_oxygens_on_Si": 0.56, "share_of_its_oxygens_on_Hf": 0.44}}, "Si_O_Si_bridges": 41, "oxygens_on_one_Si": 14, "O_O_bonds": 0}, "structure_from_the_learned_potentials": {"cell_angstrom": [10.5, 10.5, 28.0], "elements": "O Si Si O O Si Si O O Si O O O O O O Si Si O O O O O Si O O O O O Si O O Si Si Si O O O O O Si O Si O O Si O Si O O O O O O Si Si Si O Si O Si O O O O O Si Si Si O O O O O O O Hf O O Hf Hf O Hf O Hf O O Hf O O O Hf O O Hf O Hf O O Hf O O O O Hf O O O Hf Hf O O O Hf O Hf O Hf O O O Hf O Hf O Hf O O O Hf O O Hf O O Hf O Hf O O O Hf O O O O Na Ca Ca Ca Ca Ca O O O O O Ca Na", "tags": "011101101001001000001100111100000101100011010011010001100011010011011000122121121211212112122221111211222212211222212111211221121211122122112122111111111111111", "positions_angstrom": [[3.617, 1.126, 7.226], [0.358, 0.792, 11.444], [8.064, 3.058, 13.541], [9.149, 4.248, 13.236], [2.63, 7.328, 5.4], [8.858, 5.595, 12.391], [2.572, 2.684, 11.191], [6.095, 4.151, 5.637], [5.133, 6.023, 13.521], [1.507, 3.139, 6.022], [9.418, 0.23, 5.854], [1.882, 7.843, 9.903], [2.141, 4.634, 5.783], [0.182, 6.115, 5.845], [7.817, 0.923, 9.906], [10.441, 2.784, 5.69], [6.279, 2.517, 5.827], [1.749, 6.162, 6.176], [7.219, 9.412, 6.705], [8.988, 1.961, 7.776], [3.839, 2.348, 12.124], [9.743, 0.258, 12.445], [2.459, 2.173, 5.126], [8.832, 9.543, 6.806], [6.029, 2.873, 10.053], [7.792, 7.612, 10.279], [5.316, 6.691, 11.012], [1.776, 8.024, 12.643], [9.32, 8.074, 6.41], [2.61, 7.685, 8.495], [4.846, 8.746, 6.166], [6.202, 2.205, 7.426], [6.778, 5.261, 6.627], [6.131, 6.803, 12.452], [9.443, 6.507, 6.781], [10.363, 1.216, 9.945], [7.669, 2.586, 12.031], [1.699, 2.822, 7.617], [9.465, 6.393, 8.413], [7.808, 2.2, 5.375], [1.196, 8.494, 11.198], [4.208, 8.996, 10.468], [3.26, 8.761, 5.943], [10.154, 8.16, 10.769], [5.09, 1.649, 5.11], [9.194, 1.832, 6.152], [2.794, 1.767, 9.772], [1.769, 8.15, 14.311], [9.324, 9.931, 8.305], [9.547, 5.627, 10.885], [3.969, 6.852, 8.809], [2.619, 8.9, 7.421], [6.53, 4.688, 8.127], [1.483, 10.1, 11.224], [6.838, 1.714, 10.961], [3.077, 2.262, 8.253], [6.088, 8.315, 7.073], [6.265, 6.781, 6.582], [9.192, 6.994, 9.994], [1.225, 2.077, 11.921], [3.602, 1.123, 5.595], [2.58, 4.235, 10.86], [8.343, 5.433, 6.282], [1.749, 6.509, 7.783], [6.102, 0.523, 11.681], [6.595, 8.201, 13.032], [5.746, 3.326, 8.504], [9.136, 0.901, 8.982], [4.935, 7.77, 9.815], [5.972, 8.356, 8.705], [3.092, 10.142, 5.093], [4.138, 3.494, 8.353], [8.172, 9.394, 15.482], [0.222, 7.863, 20.884], [0.271, 9.614, 22.839], [9.311, 0.89, 17.27], [1.637, 9.612, 21.364], [1.401, 6.148, 19.307], [9.365, 6.175, 19.172], [6.886, 2.606, 21.382], [7.985, 5.965, 17.671], [5.474, 0.86, 20.894], [5.822, 5.051, 15.181], [4.176, 7.849, 16.85], [9.477, 4.356, 22.474], [9.116, 4.245, 17.555], [8.329, 9.61, 22.904], [0.198, 4.544, 18.75], [1.464, 4.687, 17.174], [7.997, 4.355, 21.096], [9.306, 6.879, 13.228], [6.886, 6.106, 21.382], [3.072, 9.61, 22.898], [8.331, 6.11, 22.904], [1.636, 2.611, 21.361], [6.633, 9.687, 19.272], [5.27, 7.83, 18.644], [7.46, 6.246, 15.499], [4.018, 4.672, 15.991], [6.889, 9.608, 21.378], [1.563, 7.813, 17.296], [6.86, 7.916, 17.467], [5.516, 2.606, 22.854], [5.47, 4.355, 20.896], [1.635, 6.112, 21.364], [2.752, 7.863, 21.08], [4.208, 2.592, 18.405], [8.0, 7.858, 21.09], [9.476, 7.858, 22.474], [5.426, 0.956, 18.8], [6.642, 2.629, 19.277], [5.471, 7.851, 20.895], [8.33, 2.605, 22.907], [9.478, 0.859, 22.473], [5.516, 6.104, 22.855], [2.691, 9.4, 17.107], [0.22, 4.361, 20.882], [7.899, 9.761, 17.536], [9.44, 9.444, 18.827], [1.613, 0.657, 17.04], [0.273, 2.612, 22.84], [2.815, 6.142, 16.77], [0.996, 2.596, 19.055], [4.219, 4.36, 22.476], [5.515, 9.608, 22.845], [0.127, 7.754, 18.763], [4.149, 5.969, 18.53], [2.754, 0.86, 21.078], [6.519, 0.718, 17.153], [4.219, 7.859, 22.476], [6.609, 6.06, 19.248], [0.251, 8.625, 14.727], [0.276, 0.665, 18.645], [2.75, 4.364, 21.08], [0.272, 6.11, 22.84], [8.967, 7.64, 15.047], [0.225, 0.866, 20.882], [4.22, 0.858, 22.474], [4.178, 9.816, 18.436], [9.468, 7.294, 16.955], [8.002, 0.858, 21.087], [5.301, 4.299, 18.791], [3.073, 2.611, 22.891], [3.073, 6.113, 22.895], [2.731, 9.336, 14.966], [2.225, 6.735, 14.933], [0.991, 4.998, 9.554], [4.691, 4.416, 11.677], [7.861, 2.568, 16.73], [9.958, 0.331, 14.831], [3.945, 0.074, 11.843], [7.909, 9.411, 11.611], [8.681, 2.073, 14.619], [6.461, 4.492, 17.141], [7.235, 5.61, 12.219], [1.478, 9.57, 19.174], [6.653, 3.55, 14.271], [2.518, 2.781, 17.034], [5.668, 8.591, 15.136]]}, "structure_after_r2SCAN": {"cell_angstrom": [10.5, 10.5, 28.0], "elements": "O Si Si O O Si Si O O Si O O O O O O Si Si O O O O O Si O O O O O Si O O Si Si Si O O O O O Si O Si O O Si O Si O O O O O O Si Si Si O Si O Si O O O O O Si Si Si O O O O O O O Hf O O Hf Hf O Hf O Hf O O Hf O O O Hf O O Hf O Hf O O Hf O O O O Hf O O O Hf Hf O O O Hf O Hf O Hf O O O Hf O Hf O Hf O O O Hf O O Hf O O Hf O Hf O O O Hf O O O O Na Ca Ca Ca Ca Ca O O O O O Ca Na", "tags": "011101101001001000001100111100000101100011010011010001100011010011011000122121121211212112122221111211222212211222212111211221121211122122112122111111111111111", "positions_angstrom": [[3.617, 1.126, 7.226], [0.296, 0.742, 11.424], [8.127, 2.902, 13.402], [9.249, 4.057, 13.1], [2.63, 7.328, 5.4], [8.961, 5.408, 12.28], [2.48, 2.637, 11.166], [6.095, 4.151, 5.637], [5.175, 5.922, 13.323], [1.507, 3.139, 6.022], [9.418, 0.23, 5.854], [1.871, 7.859, 9.865], [2.141, 4.634, 5.783], [0.182, 6.115, 5.845], [7.71, 0.829, 9.806], [10.441, 2.784, 5.69], [6.279, 2.517, 5.827], [1.749, 6.162, 6.176], [7.219, 9.412, 6.705], [8.988, 1.961, 7.776], [3.764, 2.365, 12.093], [9.692, 0.14, 12.382], [2.459, 2.173, 5.126], [8.832, 9.543, 6.806], [6.002, 2.846, 10.041], [7.764, 7.508, 10.294], [5.415, 6.599, 10.912], [1.729, 7.91, 12.501], [9.32, 8.074, 6.41], [2.61, 7.685, 8.495], [4.846, 8.746, 6.166], [6.202, 2.205, 7.426], [6.778, 5.261, 6.627], [6.289, 6.64, 12.323], [9.443, 6.507, 6.781], [10.277, 1.244, 9.96], [7.782, 2.436, 11.884], [1.699, 2.822, 7.617], [9.465, 6.393, 8.413], [7.808, 2.2, 5.375], [1.132, 8.474, 11.132], [4.263, 8.907, 10.579], [3.26, 8.761, 5.943], [10.104, 8.146, 10.679], [5.09, 1.649, 5.11], [9.194, 1.832, 6.152], [2.763, 1.729, 9.751], [1.689, 8.013, 14.152], [9.324, 9.931, 8.305], [9.604, 5.53, 10.765], [3.969, 6.852, 8.809], [2.619, 8.9, 7.421], [6.53, 4.688, 8.127], [1.433, 10.075, 11.158], [6.795, 1.651, 10.902], [3.077, 2.262, 8.253], [6.088, 8.315, 7.073], [6.265, 6.781, 6.582], [9.178, 6.934, 9.98], [1.18, 1.997, 11.941], [3.602, 1.123, 5.595], [2.413, 4.176, 10.785], [8.343, 5.433, 6.282], [1.749, 6.509, 7.783], [6.034, 0.494, 11.651], [6.84, 7.975, 13.011], [5.746, 3.326, 8.504], [9.084, 0.89, 8.973], [4.963, 7.734, 9.815], [5.972, 8.356, 8.705], [3.092, 10.142, 5.093], [4.138, 3.494, 8.353], [8.133, 9.35, 15.228], [0.117, 7.726, 20.534], [0.166, 9.477, 22.489], [9.165, 0.802, 17.064], [1.531, 9.476, 21.014], [1.331, 6.0, 18.921], [9.284, 6.026, 18.857], [6.78, 2.469, 21.033], [7.91, 5.82, 17.369], [5.369, 0.724, 20.544], [5.779, 4.859, 14.957], [4.045, 7.731, 16.609], [9.372, 4.22, 22.125], [9.034, 4.109, 17.224], [8.224, 9.473, 22.554], [0.118, 4.382, 18.399], [1.369, 4.49, 16.819], [7.892, 4.219, 20.746], [9.448, 6.68, 13.084], [6.78, 5.97, 21.032], [2.967, 9.474, 22.549], [8.226, 5.973, 22.554], [1.531, 2.475, 21.012], [6.523, 9.543, 18.938], [5.197, 7.704, 18.336], [7.391, 6.075, 15.222], [3.954, 4.535, 15.756], [6.783, 9.471, 21.028], [1.449, 7.682, 16.977], [6.745, 7.798, 17.108], [5.41, 2.469, 22.505], [5.365, 4.218, 20.546], [1.53, 5.976, 21.014], [2.646, 7.726, 20.73], [4.087, 2.456, 18.036], [7.895, 7.721, 20.741], [9.37, 7.722, 22.124], [5.295, 0.833, 18.463], [6.531, 2.492, 18.928], [5.366, 7.714, 20.546], [8.225, 2.469, 22.558], [9.372, 0.722, 22.123], [5.411, 5.967, 22.505], [2.573, 9.28, 16.872], [0.115, 4.224, 20.533], [7.792, 9.649, 17.241], [9.351, 9.301, 18.509], [1.437, 0.518, 16.664], [0.167, 2.475, 22.49], [2.698, 5.997, 16.57], [0.919, 2.456, 18.736], [4.113, 4.223, 22.127], [5.41, 9.471, 22.496], [0.008, 7.614, 18.423], [4.057, 5.834, 18.254], [2.649, 0.723, 20.728], [6.38, 0.572, 16.821], [4.114, 7.722, 22.127], [6.515, 5.944, 18.912], [0.172, 8.487, 14.555], [0.173, 0.548, 18.338], [2.644, 4.228, 20.73], [0.166, 5.973, 22.491], [8.818, 7.556, 14.764], [0.12, 0.729, 20.532], [4.115, 0.722, 22.125], [4.062, 9.713, 18.165], [9.352, 7.175, 16.649], [7.897, 0.721, 20.738], [5.171, 4.152, 18.462], [2.968, 2.474, 22.541], [2.968, 5.976, 22.546], [2.655, 9.235, 14.726], [2.195, 6.589, 14.7], [0.909, 4.929, 9.414], [4.482, 4.488, 11.548], [7.737, 2.429, 16.488], [10.015, 0.209, 14.778], [3.88, 0.056, 11.868], [7.873, 9.382, 11.542], [8.731, 1.93, 14.483], [6.395, 4.344, 16.869], [7.337, 5.416, 12.093], [1.389, 9.447, 18.822], [6.687, 3.374, 14.086], [2.447, 2.634, 16.564], [5.559, 8.393, 14.955]]}, "run_times": ["melt and quench of 2 cells with the learned potential PET-MAD, 64 runs (159 atoms): 2,047 to 5,089 s each on 4 vCPUs (AMD EPYC, Intel Xeon).", "r²SCAN relaxation, 128 runs (159 atoms): 94 to 1,174 s each on 16 vCPUs (AMD EPYC, Intel Xeon).", "HSE06 single point, 4 runs (159 atoms): 416 to 817 s each on 16 vCPUs (AMD EPYC, Intel Xeon)."]}